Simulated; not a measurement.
{"formula": "RbAuSiS3", "space_group": "C2/m", "property": "effective masses", "method": {"name": "r²SCAN+rVV10 without spin–orbit coupling or phonons, as the bare bands' conductivity masses, averaged over each edge's carriers at 300 K", "program": "The DFT code and BoltzTraP2 26.3.1", "known_error": "In our tests against HSE06 with spin–orbit coupling, r²SCAN's mean masses were 8% off for the electrons of 12 semiconductors and 13% off for the holes of nine, which were mostly too light."}, "notes": ["A carrier's mass is the harmonic mean over directions.", "The distance to the next band is the least at one k-point, among the states within 0.1 eV of the edge.", "Spin–orbit coupling on its heavy atoms can change the masses markedly.", "Coordinates of k are in the reciprocal axes of the conventional cell.", "The remaining notes are on the crystal's structure and ground state.", "The gap in r²SCAN+rVV10 is typically 20 to 30% too narrow, by our tests."], "values": {"electron_mass_mₑ": 0.4, "electron_masses_by_direction_mₑ": {"along b": 0.2, "along c": 0.47, "normal to the bc plane": 2.1}, "electron_density_of_states_mass_mₑ": 0.56, "effective_density_of_conduction_states_at_300_K_per_cm3": 1.1e+19, "conduction_bottom_at": "zone-boundary point k = (0, 0, 0.5)", "distance_to_the_next_conduction_band_eV": 0.73, "hole_mass_mₑ": 1.0, "hole_masses_by_direction_mₑ": {"along b": 0.82, "at 13° from a": 1.0, "at 13° from the normal to the ab plane": 1.3}, "hole_density_of_states_mass_mₑ": 1.0, "effective_density_of_valence_states_at_300_K_per_cm3": 2.5e+19, "valence_top_at": "Γ", "distance_to_the_next_valence_band_eV": 0.19}, "structure": {"cell": {"a": 12.617, "b": 7.046, "c": 7.78, "beta": 111.34}, "sites": [["Rb", "4i", 0.1528, 0, 0.729], ["Au", "4g", 0, 0.2465, 0], ["Si", "4i", 0.4356, 0, 0.6163], ["S", "4i", 0.3823, 0, 0.317], ["S", "8j", 0.1195, 0.244, 0.3051]], "relaxed_in": "r²SCAN+rVV10", "starting_structure": "a calculated one from the Alexandria database"}, "ground_state": {"method": "r²SCAN+rVV10", "program": "dft", "energy_above_hull_meV_per_atom": 15, "magnetic_order": "none"}, "run_times": {"this_property": ["r²SCAN+rVV10 single point with band energies, 6 runs (12 atoms, 30 k-points): from 6 s (bands at 55 k-points) to 22 s (bands at 256 k-points) on 16 vCPUs (Intel Xeon), summing to 93 s.", "BoltzTraP2, band interpolation and Boltzmann transport (12 atoms, 3 bands, 759 irreducible k-points): 23 s on 4 vCPUs (AMD EPYC).", "Together these used 26 vCPU-minutes."]}}